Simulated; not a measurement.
{"formula": "PdZn3Al12", "space_group": "P4/mmm", "property": "optical response and colour of a metal", "method": {"name": "r²SCAN", "program": "dft", "known_error": "In our tests on 21 metals, its reflectance near 633 nm missed the measured one by 4 percentage points in the median, but by 19 to 28 in copper, TiN and AuAl₂, and in an earlier test by 38 in VN."}, "notes": ["The spectrum is that of independent particles, without local fields or spin–orbit coupling. The free electrons' damping isn't calculated, but taken as 0.1 eV. The transitions between bands are smeared by 0.1 eV, and their lifetimes, which would smooth peaks and dips, are left out.", "A reflectance is a flat surface's at normal incidence, and the colour is that of its mirror reflection in daylight. They and ε are means over polarisations. The film is free-standing and has that mean ε, and the sunlight is AM1.5G. The sphere is far smaller than the wavelength, and a value for a range is a mean over photon energy. The dip is the lowest clear local minimum from 390 to 750 nm, and its place is only rough.", "The lowest plasmon is taken as the first energy at which ε₁ rises through zero with an ε₂ under 2, or under 5 if that zero is sharp. The strongest peak of energy loss can lie far higher. Over 8 eV ε₁ often grazes zero, so the plasmon can be many eV wide, and another zero could have counted. Its energy hasn't been tested against measurement."], "structure": {"cell": {"a": 3.972, "c": 15.751}, "sites": [["Pd", "1a", 0, 0, 0], ["Zn", "1b", 0, 0, 0.5], ["Zn", "2g", 0, 0, 0.2505], ["Al", "1c", 0.5, 0.5, 0], ["Al", "1d", 0.5, 0.5, 0.5], ["Al", "2h", 0.5, 0.5, 0.2473], ["Al", "4i", 0, 0.5, 0.1216], ["Al", "4i", 0, 0.5, 0.3752]], "relaxed_in": "r²SCAN", "starting_structure": "a calculated one from the Alexandria database"}, "values": {"unscreened_plasma_energy_of_free_electrons_eV": 8.8, "least_unscreened_plasma_energy_over_polarisations_eV": 7.55, "polarisation_of_plasmon_and_onset": "across c", "lowest_plasmon_eV": 15.88, "interband_onset_eV": null, "reflectance_percent": {"450 nm": 84, "550 nm": 83, "633 nm": 79, "650 nm": 79}, "permittivity_at_633_nm": {"ε1": -31, "ε2": 32}, "dip_in_reflectance": {"wavelength_nm": 650, "reflectance_percent": 79}, "interband_ε2": {"0.5 eV": 234, "0.75 eV": 94, "1 eV": 50, "1.25 eV": 30, "1.5 eV": 23, "2 eV": 31, "3 eV": 10, "5 eV": 2.6}, "plasmonic_quality_−ε1/ε2_at_633_nm": 0.98, "colour_CIELAB": {"L*": 93, "a*": -1, "b*": -2, "C*": 2}, "sunlight_absorbed_by_an_opaque_piece_percent": 13, "daylight_through_a_10_nm_film_percent": 9, "width_of_hyperbolic_range_eV": 0.0, "absorption_of_a_small_sphere_in_water_um2_per_um3": {"400 to 700 nm": 4.9, "700 to 1350 nm": 1.2}, "mean_interband_ε2_from_800_to_2500_nm": 70}, "ground_state": {"method": "r²SCAN", "program": "dft", "energy_above_hull_meV_per_atom": 68, "magnetic_order": "none"}, "notes_on_the_results": {"notes": ["The free electrons' plasma energy is 8.80 eV (9.4 across c and 7.6 along c). The plasmon is given for light polarised across c, where the crystal conducts best. With the transitions between bands, the lowest plasmon lies at 15.88 eV, where that polarisation's ε₁ rises through zero and ε₂, with the free electrons' part, is 0.26.", "Up to 8 eV, the mean ε₂ of the transitions between bands has a local peak of 31 at 2.0 eV. For light polarised across c, the ε₂ of the transitions between bands is already over 1 at 0.3 eV, the lowest energy that is looked at, so no onset is given. A clear window, in which it stays under 1 just above the plasmon, is looked for only where the plasmon lies under 5 eV.", "At 633 nm, depending on the polarisation, it reflects 81% across c and 76% along c, a contrast of 5 points.", "The absorption of a small sphere of it in water has no strong, clear peak between 0.5 and 5 eV, but rises to 55 μm² per μm³ by 5 eV. The sphere's plasmon needs ε₁ near −3.5 and a small ε₂."]}, "run_times": {"this_property": ["r²SCAN single point with independent-particle optics (16 atoms, 256 k-points, 128-point k-mesh for the optics, 132 bands, k·p interpolation between the k-points): 2.2 min on 4 vCPUs (AMD EPYC)."]}}